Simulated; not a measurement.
{"formula": "Hg2GeSiP4", "space_group": "I-4", "property": "Seebeck coefficient against doping and temperature", "of": {"carriers": "holes"}, "method": {"name": "Boltzmann equation at a constant relaxation time, on r²SCAN's bands with spin–orbit coupling", "program": "The DFT code and BoltzTraP2 26.3.1", "known_error": "In our tests on 18 doped crystals with gaps under 1 eV in r²SCAN, it missed 76 measured coefficients by 24 μV/K in the median, and nine in ten by under 100."}, "notes": ["BoltzTraP2 interpolated the bands from 369 k-points that symmetry leaves distinct, and misses further points near the edges by about 2 meV.", "Each mass is that of one parabolic band with as many holes and the same conductivity or Seebeck coefficient.", "The values without an axis are for grains of all orientations side by side.", "While one sign of carrier conducts, the coefficient depends on how the relaxation time changes with energy, and not on its length. The second set of values has scattering in proportion to the density of states, which in doped crystals missed measurements by more, nearly always falling short, and sometimes had the wrong sign.", "Doping only moves the Fermi level in the static crystal's bands, which is crude at 10²¹ per cm³. Phonon drag and polarons are left out, and whether the crystal can be so doped or so heated isn't calculated."], "caution": "Some of these results are doubtful; see the notes after them.", "values": {"net_doping_per_cm3": [1e+18, 1e+19, 1e+20, 1e+21], "seebeck_coefficient_microvolt_per_K": {"300 K": [396, 226, 125, 55], "600 K": [578, 386, 221, 101], "900 K": [647, 476, 290, 137]}, "seebeck_coefficient_with_scattering_by_density_of_states_microvolt_per_K": {"300 K": [280, 106, 32, 2], "600 K": [422, 231, 86, 18], "900 K": [404, 322, 148, 40]}, "seebeck_coefficient_by_axis_microvolt_per_K": {"a": {"300 K": [434, 258, 131, 56], "600 K": [596, 401, 226, 103], "900 K": [652, 484, 295, 139]}, "c": {"300 K": [361, 191, 116, 53], "600 K": [552, 362, 211, 98], "900 K": [637, 463, 281, 133]}}, "conductivity_over_relaxation_time_1e18_per_ohm_m_s": {"300 K": [0.079, 0.72, 5.8, 43], "600 K": [0.058, 0.57, 5.2, 40], "900 K": [0.047, 0.46, 4.4, 35]}, "conductivity_over_relaxation_time_by_axis_1e18_per_ohm_m_s": {"a": {"300 K": [0.056, 0.56, 5.5, 41], "600 K": [0.052, 0.51, 4.9, 39], "900 K": [0.045, 0.44, 4.2, 35]}, "c": {"300 K": [0.12, 1.0, 6.2, 46], "600 K": [0.07, 0.68, 5.7, 42], "900 K": [0.053, 0.51, 4.8, 37]}}, "undoped_seebeck_coefficient_microvolt_per_K": {"600 K": -437, "900 K": -303}, "undoped_seebeck_coefficient_with_scattering_by_density_of_states_microvolt_per_K": {"600 K": -752, "900 K": -510}, "undoped_seebeck_coefficient_by_axis_microvolt_per_K": {"a": {"600 K": -486, "900 K": -331}, "c": {"600 K": -347, "900 K": -246}}, "undoped_conductivity_over_relaxation_time_1e18_per_ohm_m_s": {"600 K": 0.00023, "900 K": 0.013}, "undoped_conductivity_over_relaxation_time_by_axis_1e18_per_ohm_m_s": {"a": {"600 K": 0.00022, "900 K": 0.013}, "c": {"600 K": 0.00024, "900 K": 0.013}}, "undoped_carriers_of_each_sign_per_cm3": {"600 K": 1100000000000000.0, "900 K": 7.8e+16}, "fermi_level_below_the_valence_band_top_eV": {"300 K": [-0.05, 0.02, 0.12, 0.3], "600 K": [-0.18, -0.06, 0.08, 0.28], "900 K": [-0.36, -0.18, 0.01, 0.24]}, "conductivity_mass_in_electron_masses": {"300 K": [0.36, 0.39, 0.49, 0.66], "600 K": [0.49, 0.5, 0.54, 0.71], "900 K": [0.61, 0.61, 0.64, 0.8]}, "seebeck_mass_in_electron_masses": {"300 K": [0.47, 0.55, 1.0, 1.9], "600 K": [0.97, 1.0, 1.2, 1.8], "900 K": [1.3, 1.4, 1.5, 1.8]}, "highest_power_factor_over_relaxation_time_1e10_W_per_m_K2_s": {"300 K": 13, "600 K": 40, "900 K": 66}, "doping_at_that_power_factor_per_cm3": {"300 K": 1e+21, "600 K": 9e+20, "900 K": 9e+20}, "seebeck_coefficient_at_that_power_factor_microvolt_per_K": {"300 K": 55, "600 K": 106, "900 K": 141}, "with_a_coefficient_of_at_least_100_microvolt_per_K": {"highest_power_factor_over_relaxation_time_1e10_W_per_m_K2_s": {"300 K": 11}, "doping_at_that_power_factor_per_cm3": {"300 K": 2e+20}, "seebeck_coefficient_at_that_power_factor_microvolt_per_K": {"300 K": 101}}, "gap_of_these_bands_eV": 0.99}, "structure": {"cell": {"a": 5.691, "c": 10.748}, "sites": [["Hg", "2a", 0, 0, 0], ["Hg", "2c", 0, 0.5, 0.25], ["Ge", "2b", 0, 0, 0.5], ["Si", "2d", 0, 0.5, 0.75], ["P", "8g", 0.2124, 0.2562, 0.628]], "relaxed_in": "r²SCAN", "starting_structure": "a calculated one from the Open Quantum Materials Database"}, "ground_state": {"method": "r²SCAN", "program": "dft", "energy_above_hull_meV_per_atom": 4, "magnetic_order": "none"}, "notes_on_the_results": {"notes": ["The undoped crystal's own electrons and holes change the coefficient by 10 μV/K or more up to 10¹⁸ per cm³ at 900 K, and the second set's often at heavier doping and lower temperature too. Those values hang on the gap, and on giving electrons and holes the same relaxation time. r²SCAN usually makes a gap too narrow. HSE06 gives these bands a gap of 1.43 eV.", "The bands have a gap of 0.99 eV, against a gap of 0.99 eV without spin–orbit coupling.", "Within 0.3 eV of their top, the valence bands have maxima at Γ (one valley) and at Γ (one valley, 0.22 eV lower).", "The undoped values hang on the gap, and the coefficient above all on the assumption that electrons and holes have the same relaxation time. At 600 and 900 K they hold only for a perfect crystal, since a real one's defects can outnumber so few carriers. At 300 K the gap is too wide for the sums to give them.", "The highest power factor is sought among the dopings of 10¹⁷ to 10²¹ per cm³ that give the coefficient the carriers' own sign, and leave the Fermi level within 0.5 eV of the gap. At 300 K it is still rising at one of those limits. At 300 K its coefficient is under 100 μV/K in size, so the carriers' own conduction of heat would leave a poor thermoelectric.", "The remaining notes are on the crystal's structure and ground state.", "Without spin–orbit coupling, a narrow gap in r²SCAN of a compound of Sb, Te, Hg or Tl can be too wide as well as too narrow."]}, "run_times": {"this_property": ["r²SCAN+SOC single point with band energies, 4 runs (8 atoms, 5×5×5 k-mesh): from 12 s (bands at 39 k-points) to 35 s (bands at 183 k-points) on 16 vCPUs (AMD EPYC), summing to 90 s.", "BoltzTraP2, band interpolation and Boltzmann transport (8 atoms, 14 bands, 369 irreducible k-points): 22 s on 4 vCPUs (AMD EPYC).", "BoltzTraP2, band interpolation and search for valleys (8 atoms, 14 bands, 369 irreducible k-points): 18 s on 4 vCPUs (AMD EPYC).", "Together these used 27 vCPU-minutes."]}}